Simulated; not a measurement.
{"formula": "YCo3B2", "space_group": "P6/mmm", "property": "plasma frequency and Fermi velocity", "method": {"name": "r²SCAN", "program": "The DFT code and BoltzTraP2 26.3.1", "known_error": "In our tests on 28 metals, its plasma frequencies missed the measured ones by 13% in the median and were mostly too high, most of all in the magnets Fe and FeSn, at 1.7 and 2.6 times the measured."}, "notes": ["BoltzTraP2 interpolated the bands from 708 irreducible k-points. The sums over the Fermi surface are at 300 K, without spin–orbit coupling. The plasma frequency is Drude's, unscreened. All electrons are taken to have one mean free path λ, which isn't calculated. Correlations that make electrons heavier are left out.", "These are the figures of the magnetic order that is given, and can change much with that order.", "The remaining notes are on the crystal's structure and ground state.", "r²SCAN puts the magnetic metals Cr, Fe and Co too low in energy beside many of their compounds, so one that has been made can seem unstable, most of all where that element is among its competing phases.", "r²SCAN can give a metal moments that are too large, or that the real one lacks, and can choose the wrong order."], "structure": {"cell": {"a": 5.032, "c": 2.942}, "sites": [["Y", "1a", 0, 0, 0], ["Co", "3g", 0.5, 0, 0.5], ["B", "2c", "1/3", "2/3", 0]], "relaxed_in": "r²SCAN", "starting_structure": "a measured one from the Crystallography Open Database"}, "values": {"plasma_frequency_eV": 3.01, "rms_fermi_velocity_1e5_m_per_s": 3.3, "resistivity_times_mean_free_path_1e-16_ohm_m2": 19.8, "lowest_plasma_frequency_eV": 1.99, "highest_plasma_frequency_eV": 4.39, "resistivity_times_mean_free_path_along_best_axis_1e-16_ohm_m2": 9.63, "resistivity_times_mean_free_path_along_worst_axis_1e-16_ohm_m2": 42.2}, "ground_state": {"method": "r²SCAN", "program": "dft", "energy_above_hull_meV_per_atom": 34, "magnetic_order": "antiferromagnetic"}, "notes_on_the_results": {"notes": ["The plasma frequency is 1.99 eV in the ab plane and 4.39 along c, with a root mean square of 3.01.", "The resistivity times λ is 42.2 × 10⁻¹⁶ Ω m² in the ab plane and 9.63 along c, with a harmonic mean of 19.8."]}, "run_times": {"this_property": ["r²SCAN single point with band energies, 6 runs (12 atoms, 850 k-points, spin-polarised): from 30 s (bands at 282 k-points) to 41 s (bands at 320 k-points) on 16 vCPUs (AMD EPYC), summing to 3.5 min.", "BoltzTraP2, band interpolation and Boltzmann transport, 3 runs (12 atoms): from 6 s (10 bands, 112 irreducible k-points) to 10 s (12 bands, 708 irreducible k-points) on 4 vCPUs (AMD EPYC), summing to 23 s.", "Together these used 57 vCPU-minutes."]}}